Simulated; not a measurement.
{"material": "amorphous Ti₀.₉Al₀.₁O₁.₉₅ on GaN", "family": "amorphous insulators on GaN and silicon carbide", "design": {"channel": "GaN", "host": "Ti", "guest": "Al", "share": 0.1, "nitrogen": 0}, "what": "one periodic stack of amorphous Ti₀.₉Al₀.₁O₁.₉₅ and GaN(0001), with two interfaces", "formula": "Al4Ga120Ti34H18N120O83", "method": "Quenched from the melt with the learned potential PET-MAD, and partly relaxed in r²SCAN with the channel's inner planes held. The barriers use this stack's line-up, HSE06 edges for the channel, and dielectric-dependent PBE0 edges for the vibrating glass. The channel is two mirrored halves, whose backs are capped with hydrogen and face each other across a gap.", "check_against_measurements": {"summary": "Barriers for holes were compared with 18 photoemission values from three groups, mostly of simple oxides on GaN. A change of insulator within one group's values was 0.63 eV off, against 1.03 eV for predicting no change, but among the metal oxides alone it was hardly better than predicting no change. Barriers for electrons failed the same check (1.6 eV off, no better than no change), and oxynitrides, the interface's own dipole and the other properties are unchecked.", "properties": {"barrier for holes": {"bar": "missed, with an error in a change of 0.63 eV, where 0.5 was allowed and predicting no change gives 1.03", "least_change_taken_as_resolved": "0.65 eV"}}, "failed": {"barrier for electrons": "an error in a change of 1.63 eV, against a bar of 0.50 and 1.60 for predicting no change"}}, "known_limit": "Against 12 measured cases on GaN and SiC, ten of this method's conduction edges were within about 0.8 eV, as often high as low. MgO's was about 3 eV too low, and that of an oxide of Al and Ti 1.5 eV too high. So a change in the barrier for electrons between insulators was no better than predicting none.", "caveats": ["By our own rule, a cell is partly crystallised if its cations' strongest Bragg peak is over half a perfect crystal's. Glassy ones have 0.15 to 0.4 of it, and some lie between.", "The hybrid's gaps of these glasses can miss those of real films by about 2 eV either way. Silica's is 9.9 eV against a measured 8.9 (Afanas'ev and Stesmans, 2000), and MgO's barriers on GaN are 2.3 eV for holes and 0.1 for electrons, against a measured 1.2 and 2.8 (Supardan and colleagues, 2019)."], "why_null": "On GaN, this method put the conduction edge about 3 eV too low for MgO, and 1.5 eV too high for an oxide of Al and Ti, so it gives no barrier for electrons for insulators like those.", "against_photoemission": "This very pair wasn't compared. In the check's TiO₂ on GaN, the insulator's conduction edge over the channel's valence edge is 0.53 eV above one group's measured value, and the barrier for holes is 0.34 eV above one group's measured value. This design may miss by another amount.", "quench_ps": 14.1, "partly_crystallised": false, "strongest_bragg_peak_of_the_cations": 0.228, "barriers_ev": {"electrons": null, "holes": 0.862}, "r2scan_gap_at_one_k_point_ev": 1.935, "largest_force_left_ev_angstrom": 0.119, "structure_from_learned_potential": {"lattice_angstrom": [[9.567, 5.524, 0.0], [-9.567, 5.524, 0.0], [0.0, 0.0, 46.005]], "sites_fractional": [["Ga", 0.9995, 0.5017, 0.6073], ["Ga", 0.1685, 0.8416, 0.6128], ["Ga", 0.9974, 0.9973, 0.613], ["Ga", 0.1621, 0.33, 0.6089], ["Ga", 0.3343, 0.6644, 0.6113], ["Ga", 0.3404, 0.1654, 0.6061], ["Ga", 0.5001, 0.4998, 0.6083], ["Ga", 0.6669, 0.8335, 0.6084], ["Ga", 0.4876, 0.9909, 0.6116], ["Ga", 0.66, 0.3285, 0.6091], ["Ga", 0.8317, 0.6654, 0.609], ["Ga", 0.8308, 0.1674, 0.6119], ["N", 0.1709, 0.6741, 0.5973], ["N", 0.3278, 0.9924, 0.5936], ["N", 0.1668, 0.1624, 0.5977], ["N", 0.3311, 0.4973, 0.5959], ["N", 0.4985, 0.8297, 0.5961], ["N", 0.5017, 0.3378, 0.5937], ["N", 0.6665, 0.6676, 0.5951], ["N", 0.8363, 0.0038, 0.5969], ["N", 0.6604, 0.1593, 0.5976], ["N", 0.8312, 0.4989, 0.595], ["N", 0.9994, 0.8336, 0.5972], ["N", 0.9944, 0.3301, 0.5951], ["Ga", 0.1686, 0.6695, 0.5543], ["Ga", 0.3326, 0.9976, 0.5526], ["Ga", 0.166, 0.1653, 0.554], ["Ga", 0.3332, 0.5002, 0.5535], ["Ga", 0.4993, 0.8329, 0.5538], ["Ga", 0.501, 0.3345, 0.5523], ["Ga", 0.6669, 0.6669, 0.553], ["Ga", 0.8345, 0.0013, 0.5541], ["Ga", 0.6657, 0.165, 0.5544], ["Ga", 0.833, 0.5, 0.5531], ["Ga", 0.001, 0.834, 0.5543], ["Ga", 0.9984, 0.3322, 0.5532], ["N", 0.0, 0.5, 0.5395], ["N", 0.1667, 0.8333, 0.5395], ["N", 0.0, 0.0, 0.5395], ["N", 0.1667, 0.3333, 0.5395], ["N", 0.3333, 0.6667, 0.5395], ["N", 0.3333, 0.1667, 0.5395], ["N", 0.5, 0.5, 0.5395], ["N", 0.6667, 0.8333, 0.5395], ["N", 0.5, 0.0, 0.5395], ["N", 0.6667, 0.3333, 0.5395], ["N", 0.8333, 0.6667, 0.5395], ["N", 0.8333, 0.1667, 0.5395], ["Ga", 0.0, 0.5, 0.497], ["Ga", 0.1667, 0.8333, 0.497], ["Ga", 0.0, 0.0, 0.497], ["Ga", 0.1667, 0.3333, 0.497], ["Ga", 0.3333, 0.6667, 0.497], ["Ga", 0.3333, 0.1667, 0.497], ["Ga", 0.5, 0.5, 0.497], ["Ga", 0.6667, 0.8333, 0.497], ["Ga", 0.5, 0.0, 0.497], ["Ga", 0.6667, 0.3333, 0.497], ["Ga", 0.8333, 0.6667, 0.497], ["Ga", 0.8333, 0.1667, 0.497], ["N", 0.1667, 0.6667, 0.4831], ["N", 0.3333, 1.0, 0.4831], ["N", 0.1667, 0.1667, 0.4831], ["N", 0.3333, 0.5, 0.4831], ["N", 0.5, 0.8333, 0.4831], ["N", 0.5, 0.3333, 0.4831], ["N", 0.6667, 0.6667, 0.4831], ["N", 0.8333, 1.0, 0.4831], ["N", 0.6667, 0.1667, 0.4831], ["N", 0.8333, 0.5, 0.4831], ["N", 0.0, 0.8333, 0.4831], ["N", 1.0, 0.3333, 0.4831], ["Ga", 0.1667, 0.6667, 0.4405], ["Ga", 0.3333, 1.0, 0.4405], ["Ga", 0.1667, 0.1667, 0.4405], ["Ga", 0.3333, 0.5, 0.4405], ["Ga", 0.5, 0.8333, 0.4405], ["Ga", 0.5, 0.3333, 0.4405], ["Ga", 0.6667, 0.6667, 0.4405], ["Ga", 0.8333, 1.0, 0.4405], ["Ga", 0.6667, 0.1667, 0.4405], ["Ga", 0.8333, 0.5, 0.4405], ["Ga", 0.0, 0.8333, 0.4405], ["Ga", 1.0, 0.3333, 0.4405], ["N", 0.0, 0.5, 0.4266], ["N", 0.1667, 0.8333, 0.4266], ["N", 0.0, 0.0, 0.4266], ["N", 0.1667, 0.3333, 0.4266], ["N", 0.3333, 0.6667, 0.4266], ["N", 0.3333, 0.1667, 0.4266], ["N", 0.5, 0.5, 0.4266], ["N", 0.6667, 0.8333, 0.4266], ["N", 0.5, 0.0, 0.4266], ["N", 0.6667, 0.3333, 0.4266], ["N", 0.8333, 0.6667, 0.4266], ["N", 0.8333, 0.1667, 0.4266], ["Ga", 0.0, 0.5, 0.3841], ["Ga", 0.1667, 0.8333, 0.3841], ["Ga", 0.0, 0.0, 0.3841], ["Ga", 0.1667, 0.3333, 0.3841], ["Ga", 0.3333, 0.6667, 0.3841], ["Ga", 0.3333, 0.1667, 0.3841], ["Ga", 0.5, 0.5, 0.3841], ["Ga", 0.6667, 0.8333, 0.3841], ["Ga", 0.5, 0.0, 0.3841], ["Ga", 0.6667, 0.3333, 0.3841], ["Ga", 0.8333, 0.6667, 0.3841], ["Ga", 0.8333, 0.1667, 0.3841], ["N", 0.1667, 0.6667, 0.3701], ["N", 0.3333, 1.0, 0.3701], ["N", 0.1667, 0.1667, 0.3701], ["N", 0.3333, 0.5, 0.3701], ["N", 0.5, 0.8333, 0.3701], ["N", 0.5, 0.3333, 0.3701], ["N", 0.6667, 0.6667, 0.3701], ["N", 0.8333, 1.0, 0.3701], ["N", 0.6667, 0.1667, 0.3701], ["N", 0.8333, 0.5, 0.3701], ["N", 0.0, 0.8333, 0.3701], ["N", 1.0, 0.3333, 0.3701], ["H", 0.3333, 1.0, 0.348], ["H", 0.1667, 0.1667, 0.348], ["H", 0.3333, 0.5, 0.348], ["H", 0.5, 0.8333, 0.348], ["H", 0.6667, 0.6667, 0.348], ["H", 0.6667, 0.1667, 0.348], ["H", 0.8333, 0.5, 0.348], ["H", 0.0, 0.8333, 0.348], ["H", 1.0, 0.3333, 0.348], ["Ga", 0.9946, 0.4958, 0.0027], ["Ga", 0.1674, 0.8399, 0.9998], ["Ga", 0.0029, 0.0077, 0.9997], ["Ga", 0.1665, 0.3391, 0.0017], ["Ga", 0.3359, 0.6766, 0.0002], ["Ga", 0.333, 0.1761, 0.9995], ["Ga", 0.4981, 0.5071, 0.9995], ["Ga", 0.6673, 0.8387, 0.999], ["Ga", 0.5031, 0.0131, 0.0008], ["Ga", 0.6687, 0.3405, 0.0012], ["Ga", 0.8385, 0.6708, 0.001], ["Ga", 0.834, 0.1681, 0.0019], ["N", 0.1648, 0.6694, 0.0128], ["N", 0.3332, 0.0082, 0.0136], ["N", 0.1675, 0.1727, 0.0147], ["N", 0.3335, 0.5095, 0.0147], ["N", 0.502, 0.8432, 0.0137], ["N", 0.5011, 0.3412, 0.0137], ["N", 0.6693, 0.6714, 0.0126], ["N", 0.8337, 0.9989, 0.0146], ["N", 0.6689, 0.174, 0.0147], ["N", 0.8333, 0.5041, 0.0158], ["N", 0.0027, 0.8402, 0.0138], ["N", 0.9987, 0.3322, 0.016], ["Ga", 0.1669, 0.6673, 0.0562], ["Ga", 0.3333, 0.0014, 0.0562], ["Ga", 0.1668, 0.1671, 0.0566], ["Ga", 0.3336, 0.5013, 0.0567], ["Ga", 0.5008, 0.8347, 0.0563], ["Ga", 0.5, 0.3344, 0.0562], ["Ga", 0.6669, 0.6673, 0.0558], ["Ga", 0.8335, 0.9991, 0.0565], ["Ga", 0.667, 0.1676, 0.0568], ["Ga", 0.833, 0.5003, 0.0573], ["Ga", 0.0006, 0.8346, 0.0563], ["Ga", 1.0, 0.3326, 0.0575], ["N", 0.0, 0.5, 0.0704], ["N", 0.1667, 0.8333, 0.0704], ["N", 0.0, 0.0, 0.0704], ["N", 0.1667, 0.3333, 0.0704], ["N", 0.3333, 0.6667, 0.0704], ["N", 0.3333, 0.1667, 0.0704], ["N", 0.5, 0.5, 0.0704], ["N", 0.6667, 0.8333, 0.0704], ["N", 0.5, 0.0, 0.0704], ["N", 0.6667, 0.3333, 0.0704], ["N", 0.8333, 0.6667, 0.0704], ["N", 0.8333, 0.1667, 0.0704], ["Ga", 0.0, 0.5, 0.1129], ["Ga", 0.1667, 0.8333, 0.1129], ["Ga", 0.0, 0.0, 0.1129], ["Ga", 0.1667, 0.3333, 0.1129], ["Ga", 0.3333, 0.6667, 0.1129], ["Ga", 0.3333, 0.1667, 0.1129], ["Ga", 0.5, 0.5, 0.1129], ["Ga", 0.6667, 0.8333, 0.1129], ["Ga", 0.5, 0.0, 0.1129], ["Ga", 0.6667, 0.3333, 0.1129], ["Ga", 0.8333, 0.6667, 0.1129], ["Ga", 0.8333, 0.1667, 0.1129], ["N", 0.1667, 0.6667, 0.1268], ["N", 0.3333, 1.0, 0.1268], ["N", 0.1667, 0.1667, 0.1268], ["N", 0.3333, 0.5, 0.1268], ["N", 0.5, 0.8333, 0.1268], ["N", 0.5, 0.3333, 0.1268], ["N", 0.6667, 0.6667, 0.1268], ["N", 0.8333, 1.0, 0.1268], ["N", 0.6667, 0.1667, 0.1268], ["N", 0.8333, 0.5, 0.1268], ["N", 0.0, 0.8333, 0.1268], ["N", 1.0, 0.3333, 0.1268], ["Ga", 0.1667, 0.6667, 0.1694], ["Ga", 0.3333, 1.0, 0.1694], ["Ga", 0.1667, 0.1667, 0.1694], ["Ga", 0.3333, 0.5, 0.1694], ["Ga", 0.5, 0.8333, 0.1694], ["Ga", 0.5, 0.3333, 0.1694], ["Ga", 0.6667, 0.6667, 0.1694], ["Ga", 0.8333, 1.0, 0.1694], ["Ga", 0.6667, 0.1667, 0.1694], ["Ga", 0.8333, 0.5, 0.1694], ["Ga", 0.0, 0.8333, 0.1694], ["Ga", 1.0, 0.3333, 0.1694], ["N", 0.0, 0.5, 0.1833], ["N", 0.1667, 0.8333, 0.1833], ["N", 0.0, 0.0, 0.1833], ["N", 0.1667, 0.3333, 0.1833], ["N", 0.3333, 0.6667, 0.1833], ["N", 0.3333, 0.1667, 0.1833], ["N", 0.5, 0.5, 0.1833], ["N", 0.6667, 0.8333, 0.1833], ["N", 0.5, 0.0, 0.1833], ["N", 0.6667, 0.3333, 0.1833], ["N", 0.8333, 0.6667, 0.1833], ["N", 0.8333, 0.1667, 0.1833], ["Ga", 0.0, 0.5, 0.2258], ["Ga", 0.1667, 0.8333, 0.2258], ["Ga", 0.0, 0.0, 0.2258], ["Ga", 0.1667, 0.3333, 0.2258], ["Ga", 0.3333, 0.6667, 0.2258], ["Ga", 0.3333, 0.1667, 0.2258], ["Ga", 0.5, 0.5, 0.2258], ["Ga", 0.6667, 0.8333, 0.2258], ["Ga", 0.5, 0.0, 0.2258], ["Ga", 0.6667, 0.3333, 0.2258], ["Ga", 0.8333, 0.6667, 0.2258], ["Ga", 0.8333, 0.1667, 0.2258], ["N", 0.1667, 0.6667, 0.2397], ["N", 0.3333, 1.0, 0.2397], ["N", 0.1667, 0.1667, 0.2397], ["N", 0.3333, 0.5, 0.2397], ["N", 0.5, 0.8333, 0.2397], ["N", 0.5, 0.3333, 0.2397], ["N", 0.6667, 0.6667, 0.2397], ["N", 0.8333, 1.0, 0.2397], ["N", 0.6667, 0.1667, 0.2397], ["N", 0.8333, 0.5, 0.2397], ["N", 0.0, 0.8333, 0.2397], ["N", 1.0, 0.3333, 0.2397], ["H", 0.3333, 1.0, 0.2619], ["H", 0.1667, 0.1667, 0.2619], ["H", 0.3333, 0.5, 0.2619], ["H", 0.5, 0.8333, 0.2619], ["H", 0.6667, 0.6667, 0.2619], ["H", 0.6667, 0.1667, 0.2619], ["H", 0.8333, 0.5, 0.2619], ["H", 0.0, 0.8333, 0.2619], ["H", 1.0, 0.3333, 0.2619], ["O", 0.7023, 0.1447, 0.9159], ["O", 0.4704, 0.396, 0.9123], ["O", 0.9933, 0.735, 0.6955], ["Ti", 0.3622, 0.775, 0.6816], ["Al", 0.5714, 0.0408, 0.8852], ["Ti", 0.1104, 0.466, 0.937], ["O", 0.0631, 0.608, 0.9292], ["O", 0.4134, 0.9034, 0.6484], ["Ti", 0.9895, 0.5851, 0.7086], ["O", 0.7949, 0.4633, 0.6952], ["O", 0.1331, 0.4467, 0.8535], ["O", 0.4422, 0.9149, 0.8615], ["Ti", 0.9613, 0.94, 0.7382], ["Ti", 0.2726, 0.8827, 0.8657], ["O", 0.8948, 0.2125, 0.7666], ["O", 0.9765, 0.3898, 0.6933], ["O", 0.2887, 0.4112, 0.6942], ["Ti", 0.7227, 0.0359, 0.7763], ["O", 0.7305, 0.3972, 0.9094], ["O", 0.3577, 0.7225, 0.9588], ["O", 0.1942, 0.8576, 0.9595], ["O", 0.5662, 0.684, 0.9071], ["O", 0.5228, 0.4962, 0.6483], ["O", 0.2768, 0.0373, 0.8498], ["Ti", 0.3873, 0.1956, 0.8302], ["O", 0.9621, 0.6237, 0.8058], ["O", 0.8623, 0.4547, 0.8547], ["Al", 0.4815, 0.6757, 0.9398], ["Ti", 0.1368, 0.4699, 0.6675], ["Ti", 0.6996, 0.5237, 0.6695], ["O", 0.8124, 0.8662, 0.7031], ["O", 0.672, 0.846, 0.6485], ["O", 0.8081, 0.9606, 0.7513], ["Ti", 0.8609, 0.5106, 0.9414], ["O", 0.1809, 0.2461, 0.9087], ["O", 0.6834, 0.3574, 0.9612], ["Ti", 0.5124, 0.5336, 0.8857], ["Ti", 0.2288, 0.2059, 0.7792], ["Ti", 0.7945, 0.9766, 0.6709], ["O", 0.1898, 0.6462, 0.6945], ["O", 0.2918, 0.5213, 0.9186], ["O", 0.3463, 0.4557, 0.8657], ["Ti", 0.7424, 0.2727, 0.8323], ["O", 0.6623, 0.5559, 0.865], ["Al", 0.0387, 0.8903, 0.6761], ["O", 0.1706, 0.5512, 0.8044], ["O", 0.5741, 0.7048, 0.7546], ["O", 0.3761, 0.1612, 0.7905], ["O", 0.9522, 0.4326, 0.9646], ["O", 0.0271, 0.0273, 0.9603], ["O", 0.4446, 0.158, 0.6371], ["O", 0.4719, 0.1168, 0.9025], ["O", 0.9658, 0.9772, 0.6539], ["Ti", 0.2175, 0.2176, 0.707], ["O", 0.2976, 0.2891, 0.8241], ["O", 0.4948, 0.045, 0.9602], ["O", 0.6626, 0.1584, 0.7959], ["Ti", 0.7241, 0.9986, 0.9353], ["O", 0.5777, 0.1609, 0.6822], ["O", 0.2522, 0.8434, 0.9071], ["O", 0.3291, 0.1751, 0.6861], ["O", 0.915, 0.7817, 0.7543], ["Ti", 0.0794, 0.7899, 0.9262], ["Ti", 0.5735, 0.2462, 0.778], ["O", 0.439, 0.5961, 0.8141], ["Ti", 0.0445, 0.3901, 0.7813], ["Ti", 0.272, 0.4587, 0.8255], ["Ti", 0.5666, 0.0667, 0.7177], ["Ti", 0.453, 0.5523, 0.681], ["O", 0.9163, 0.3582, 0.8125], ["O", 0.1399, 0.715, 0.8525], ["O", 0.7636, 0.2183, 0.7169], ["O", 0.3337, 0.6211, 0.6522], ["O", 0.582, 0.9554, 0.7492], ["O", 0.6806, 0.9043, 0.8031], ["Ti", 0.6019, 0.2221, 0.9284], ["Ti", 0.9504, 0.2702, 0.7266], ["O", 0.0761, 0.935, 0.9079], ["O", 0.8616, 0.0101, 0.9128], ["O", 0.0769, 0.0533, 0.7705], ["O", 0.6954, 0.4248, 0.7744], ["O", 0.824, 0.6695, 0.6494], ["Ti", 0.3779, 0.0556, 0.6688], ["O", 0.5796, 0.2892, 0.8303], ["O", 0.3854, 0.9327, 0.7027], ["O", 0.7304, 0.6624, 0.7973], ["O", 0.6015, 0.5603, 0.6986], ["O", 0.8149, 0.1582, 0.6537], ["O", 0.5233, 0.9009, 0.916], ["O", 0.6374, 0.8262, 0.9588], ["O", 0.7044, 0.3711, 0.648], ["Ti", 0.7696, 0.2911, 0.6777], ["O", 0.2919, 0.2665, 0.743], ["O", 0.4622, 0.5286, 0.961], ["O", 0.163, 0.329, 0.7921], ["O", 0.0321, 0.5159, 0.6462], ["O", 0.3379, 0.2288, 0.961], ["Ti", 0.6045, 0.7132, 0.7932], ["O", 0.1797, 0.9153, 0.652], ["Ti", 0.8512, 0.6131, 0.7762], ["Ti", 0.6542, 0.8383, 0.7257], ["Ti", 0.795, 0.5299, 0.8802], ["O", 0.6625, 0.9737, 0.6975], ["O", 0.8986, 0.6596, 0.9073], ["Ti", 0.0415, 0.0661, 0.9225], ["O", 0.8051, 0.1133, 0.9642], ["O", 0.8827, 0.6578, 0.9623], ["O", 0.9492, 0.57, 0.7461], ["O", 0.7009, 0.147, 0.8589], ["O", 0.0898, 0.4291, 0.7436], ["O", 0.1679, 0.3619, 0.9623], ["O", 0.5271, 0.1691, 0.743], ["Al", 0.1868, 0.4009, 0.8869], ["Ti", 0.3784, 0.8844, 0.9386], ["O", 0.4747, 0.7174, 0.7004], ["Ti", 0.328, 0.3546, 0.9385], ["Ti", 0.0423, 0.5519, 0.8311], ["O", 0.1007, 0.9997, 0.7084], ["O", 0.1344, 0.3294, 0.6479], ["O", 0.0284, 0.3616, 0.9078], ["O", 0.0223, 0.1716, 0.7115]]}, "structure_after_r2scan": {"lattice_angstrom": [[9.567, 5.524, 0.0], [-9.567, 5.524, 0.0], [0.0, 0.0, 46.005]], "sites_fractional": [["Ga", 0.9989, 0.4986, 0.6077], ["Ga", 0.1658, 0.8362, 0.6121], ["Ga", 0.9972, 0.9962, 0.6116], ["Ga", 0.1619, 0.3278, 0.6083], ["Ga", 0.3332, 0.6627, 0.6111], ["Ga", 0.3411, 0.1606, 0.6069], ["Ga", 0.5004, 0.4989, 0.608], ["Ga", 0.667, 0.8343, 0.6081], ["Ga", 0.4857, 0.9914, 0.6117], ["Ga", 0.6607, 0.3268, 0.6094], ["Ga", 0.8335, 0.6661, 0.6095], ["Ga", 0.8302, 0.1667, 0.6118], ["N", 0.1691, 0.6696, 0.5972], ["N", 0.3247, 0.9881, 0.5931], ["N", 0.1687, 0.1611, 0.5975], ["N", 0.3313, 0.4959, 0.5958], ["N", 0.4975, 0.8289, 0.5961], ["N", 0.5006, 0.3343, 0.5944], ["N", 0.6679, 0.6674, 0.5955], ["N", 0.8362, 0.004, 0.5964], ["N", 0.6611, 0.1589, 0.5972], ["N", 0.831, 0.4982, 0.5956], ["N", 0.9986, 0.832, 0.5964], ["N", 0.9943, 0.3286, 0.5949], ["Ga", 0.1682, 0.6688, 0.5543], ["Ga", 0.3323, 0.9974, 0.5524], ["Ga", 0.1666, 0.1652, 0.554], ["Ga", 0.3332, 0.5001, 0.5534], ["Ga", 0.4991, 0.8329, 0.5539], ["Ga", 0.5007, 0.3338, 0.5526], ["Ga", 0.6674, 0.6672, 0.5532], ["Ga", 0.8344, 0.0016, 0.5539], ["Ga", 0.6659, 0.1649, 0.5543], ["Ga", 0.8329, 0.5, 0.5534], ["Ga", 0.0007, 0.8335, 0.554], ["Ga", 0.9982, 0.3321, 0.5531], ["N", 0.0, 0.5, 0.5395], ["N", 0.1667, 0.8333, 0.5395], ["N", 0.0, 0.0, 0.5395], ["N", 0.1667, 0.3333, 0.5395], ["N", 0.3333, 0.6667, 0.5395], ["N", 0.3333, 0.1667, 0.5395], ["N", 0.5, 0.5, 0.5395], ["N", 0.6667, 0.8333, 0.5395], ["N", 0.5, 0.0, 0.5395], ["N", 0.6667, 0.3333, 0.5395], ["N", 0.8333, 0.6667, 0.5395], ["N", 0.8333, 0.1667, 0.5395], ["Ga", 0.0, 0.5, 0.497], ["Ga", 0.1667, 0.8333, 0.497], ["Ga", 0.0, 0.0, 0.497], ["Ga", 0.1667, 0.3333, 0.497], ["Ga", 0.3333, 0.6667, 0.497], ["Ga", 0.3333, 0.1667, 0.497], ["Ga", 0.5, 0.5, 0.497], ["Ga", 0.6667, 0.8333, 0.497], ["Ga", 0.5, 0.0, 0.497], ["Ga", 0.6667, 0.3333, 0.497], ["Ga", 0.8333, 0.6667, 0.497], ["Ga", 0.8333, 0.1667, 0.497], ["N", 0.1667, 0.6667, 0.4831], ["N", 0.3333, 1.0, 0.4831], ["N", 0.1667, 0.1667, 0.4831], ["N", 0.3333, 0.5, 0.4831], ["N", 0.5, 0.8333, 0.4831], ["N", 0.5, 0.3333, 0.4831], ["N", 0.6667, 0.6667, 0.4831], ["N", 0.8333, 1.0, 0.4831], ["N", 0.6667, 0.1667, 0.4831], ["N", 0.8333, 0.5, 0.4831], ["N", 0.0, 0.8333, 0.4831], ["N", 1.0, 0.3333, 0.4831], ["Ga", 0.1667, 0.6667, 0.4405], ["Ga", 0.3333, 1.0, 0.4405], ["Ga", 0.1667, 0.1667, 0.4405], ["Ga", 0.3333, 0.5, 0.4405], ["Ga", 0.5, 0.8333, 0.4405], ["Ga", 0.5, 0.3333, 0.4405], ["Ga", 0.6667, 0.6667, 0.4405], ["Ga", 0.8333, 1.0, 0.4405], ["Ga", 0.6667, 0.1667, 0.4405], ["Ga", 0.8333, 0.5, 0.4405], ["Ga", 0.0, 0.8333, 0.4405], ["Ga", 1.0, 0.3333, 0.4405], ["N", 0.0, 0.5, 0.4266], ["N", 0.1667, 0.8333, 0.4266], ["N", 0.0, 0.0, 0.4266], ["N", 0.1667, 0.3333, 0.4266], ["N", 0.3333, 0.6667, 0.4266], ["N", 0.3333, 0.1667, 0.4266], ["N", 0.5, 0.5, 0.4266], ["N", 0.6667, 0.8333, 0.4266], ["N", 0.5, 0.0, 0.4266], ["N", 0.6667, 0.3333, 0.4266], ["N", 0.8333, 0.6667, 0.4266], ["N", 0.8333, 0.1667, 0.4266], ["Ga", 0.0, 0.5, 0.3841], ["Ga", 0.1667, 0.8333, 0.3841], ["Ga", 0.0, 0.0, 0.3841], ["Ga", 0.1667, 0.3333, 0.3841], ["Ga", 0.3333, 0.6667, 0.3841], ["Ga", 0.3333, 0.1667, 0.3841], ["Ga", 0.5, 0.5, 0.3841], ["Ga", 0.6667, 0.8333, 0.3841], ["Ga", 0.5, 0.0, 0.3841], ["Ga", 0.6667, 0.3333, 0.3841], ["Ga", 0.8333, 0.6667, 0.3841], ["Ga", 0.8333, 0.1667, 0.3841], ["N", 0.1667, 0.6667, 0.3701], ["N", 0.3333, 1.0, 0.3701], ["N", 0.1667, 0.1667, 0.3701], ["N", 0.3333, 0.5, 0.3701], ["N", 0.5, 0.8333, 0.3701], ["N", 0.5, 0.3333, 0.3701], ["N", 0.6667, 0.6667, 0.3701], ["N", 0.8333, 1.0, 0.3701], ["N", 0.6667, 0.1667, 0.3701], ["N", 0.8333, 0.5, 0.3701], ["N", 0.0, 0.8333, 0.3701], ["N", 1.0, 0.3333, 0.3701], ["H", 0.3333, 1.0, 0.348], ["H", 0.1667, 0.1667, 0.348], ["H", 0.3333, 0.5, 0.348], ["H", 0.5, 0.8333, 0.348], ["H", 0.6667, 0.6667, 0.348], ["H", 0.6667, 0.1667, 0.348], ["H", 0.8333, 0.5, 0.348], ["H", 0.0, 0.8333, 0.348], ["H", 1.0, 0.3333, 0.348], ["Ga", 0.9952, 0.4922, 0.0026], ["Ga", 0.1691, 0.8374, 0.9997], ["Ga", 0.0037, 0.0057, 0.0], ["Ga", 0.168, 0.3363, 0.002], ["Ga", 0.3368, 0.6734, 0.0006], ["Ga", 0.3339, 0.1729, 0.9997], ["Ga", 0.4998, 0.5048, 0.9998], ["Ga", 0.6678, 0.8355, 0.9991], ["Ga", 0.5036, 0.0104, 0.0001], ["Ga", 0.6689, 0.3379, 0.0002], ["Ga", 0.8406, 0.6688, 0.9995], ["Ga", 0.8346, 0.1659, 0.0015], ["N", 0.1651, 0.6665, 0.0129], ["N", 0.3347, 0.0056, 0.0136], ["N", 0.1689, 0.1703, 0.0148], ["N", 0.3353, 0.5074, 0.0149], ["N", 0.5027, 0.8413, 0.0136], ["N", 0.5023, 0.3389, 0.0136], ["N", 0.6717, 0.6692, 0.0125], ["N", 0.8342, 0.9967, 0.0146], ["N", 0.6692, 0.1717, 0.0142], ["N", 0.834, 0.5021, 0.0151], ["N", 0.0036, 0.8373, 0.0133], ["N", 0.9997, 0.3293, 0.016], ["Ga", 0.1667, 0.6668, 0.0562], ["Ga", 0.3336, 0.0012, 0.0562], ["Ga", 0.1669, 0.1669, 0.0567], ["Ga", 0.3337, 0.501, 0.0568], ["Ga", 0.5009, 0.8349, 0.0562], ["Ga", 0.5003, 0.3342, 0.0561], ["Ga", 0.6676, 0.6671, 0.0557], ["Ga", 0.8335, 0.999, 0.0565], ["Ga", 0.6669, 0.1674, 0.0565], ["Ga", 0.8327, 0.5002, 0.0569], ["Ga", 0.0003, 0.8339, 0.056], ["Ga", 0.9999, 0.3322, 0.0575], ["N", 0.0, 0.5, 0.0704], ["N", 0.1667, 0.8333, 0.0704], ["N", 0.0, 0.0, 0.0704], ["N", 0.1667, 0.3333, 0.0704], ["N", 0.3333, 0.6667, 0.0704], ["N", 0.3333, 0.1667, 0.0704], ["N", 0.5, 0.5, 0.0704], ["N", 0.6667, 0.8333, 0.0704], ["N", 0.5, 0.0, 0.0704], ["N", 0.6667, 0.3333, 0.0704], ["N", 0.8333, 0.6667, 0.0704], ["N", 0.8333, 0.1667, 0.0704], ["Ga", 0.0, 0.5, 0.1129], ["Ga", 0.1667, 0.8333, 0.1129], ["Ga", 0.0, 0.0, 0.1129], ["Ga", 0.1667, 0.3333, 0.1129], ["Ga", 0.3333, 0.6667, 0.1129], ["Ga", 0.3333, 0.1667, 0.1129], ["Ga", 0.5, 0.5, 0.1129], ["Ga", 0.6667, 0.8333, 0.1129], ["Ga", 0.5, 0.0, 0.1129], ["Ga", 0.6667, 0.3333, 0.1129], ["Ga", 0.8333, 0.6667, 0.1129], ["Ga", 0.8333, 0.1667, 0.1129], ["N", 0.1667, 0.6667, 0.1268], ["N", 0.3333, 1.0, 0.1268], ["N", 0.1667, 0.1667, 0.1268], ["N", 0.3333, 0.5, 0.1268], ["N", 0.5, 0.8333, 0.1268], ["N", 0.5, 0.3333, 0.1268], ["N", 0.6667, 0.6667, 0.1268], ["N", 0.8333, 1.0, 0.1268], ["N", 0.6667, 0.1667, 0.1268], ["N", 0.8333, 0.5, 0.1268], ["N", 0.0, 0.8333, 0.1268], ["N", 1.0, 0.3333, 0.1268], ["Ga", 0.1667, 0.6667, 0.1694], ["Ga", 0.3333, 1.0, 0.1694], ["Ga", 0.1667, 0.1667, 0.1694], ["Ga", 0.3333, 0.5, 0.1694], ["Ga", 0.5, 0.8333, 0.1694], ["Ga", 0.5, 0.3333, 0.1694], ["Ga", 0.6667, 0.6667, 0.1694], ["Ga", 0.8333, 1.0, 0.1694], ["Ga", 0.6667, 0.1667, 0.1694], ["Ga", 0.8333, 0.5, 0.1694], ["Ga", 0.0, 0.8333, 0.1694], ["Ga", 1.0, 0.3333, 0.1694], ["N", 0.0, 0.5, 0.1833], ["N", 0.1667, 0.8333, 0.1833], ["N", 0.0, 0.0, 0.1833], ["N", 0.1667, 0.3333, 0.1833], ["N", 0.3333, 0.6667, 0.1833], ["N", 0.3333, 0.1667, 0.1833], ["N", 0.5, 0.5, 0.1833], ["N", 0.6667, 0.8333, 0.1833], ["N", 0.5, 0.0, 0.1833], ["N", 0.6667, 0.3333, 0.1833], ["N", 0.8333, 0.6667, 0.1833], ["N", 0.8333, 0.1667, 0.1833], ["Ga", 0.0, 0.5, 0.2258], ["Ga", 0.1667, 0.8333, 0.2258], ["Ga", 0.0, 0.0, 0.2258], ["Ga", 0.1667, 0.3333, 0.2258], ["Ga", 0.3333, 0.6667, 0.2258], ["Ga", 0.3333, 0.1667, 0.2258], ["Ga", 0.5, 0.5, 0.2258], ["Ga", 0.6667, 0.8333, 0.2258], ["Ga", 0.5, 0.0, 0.2258], ["Ga", 0.6667, 0.3333, 0.2258], ["Ga", 0.8333, 0.6667, 0.2258], ["Ga", 0.8333, 0.1667, 0.2258], ["N", 0.1667, 0.6667, 0.2397], ["N", 0.3333, 1.0, 0.2397], ["N", 0.1667, 0.1667, 0.2397], ["N", 0.3333, 0.5, 0.2397], ["N", 0.5, 0.8333, 0.2397], ["N", 0.5, 0.3333, 0.2397], ["N", 0.6667, 0.6667, 0.2397], ["N", 0.8333, 1.0, 0.2397], ["N", 0.6667, 0.1667, 0.2397], ["N", 0.8333, 0.5, 0.2397], ["N", 0.0, 0.8333, 0.2397], ["N", 1.0, 0.3333, 0.2397], ["H", 0.3333, 1.0, 0.2619], ["H", 0.1667, 0.1667, 0.2619], ["H", 0.3333, 0.5, 0.2619], ["H", 0.5, 0.8333, 0.2619], ["H", 0.6667, 0.6667, 0.2619], ["H", 0.6667, 0.1667, 0.2619], ["H", 0.8333, 0.5, 0.2619], ["H", 0.0, 0.8333, 0.2619], ["H", 1.0, 0.3333, 0.2619], ["O", 0.6994, 0.127, 0.9155], ["O", 0.4726, 0.3821, 0.9122], ["O", 0.9829, 0.7335, 0.7012], ["Ti", 0.3593, 0.7626, 0.6805], ["Al", 0.5674, 0.0137, 0.8855], ["Ti", 0.1215, 0.4666, 0.9385], ["O", 0.0721, 0.606, 0.9324], ["O", 0.4059, 0.8891, 0.6482], ["Ti", 0.9901, 0.5742, 0.7085], ["O", 0.7975, 0.4587, 0.6946], ["O", 0.1286, 0.3908, 0.8536], ["O", 0.4392, 0.8821, 0.8624], ["Ti", 0.9502, 0.8719, 0.7337], ["Ti", 0.2651, 0.836, 0.8648], ["O", 0.8972, 0.1634, 0.7651], ["O", 0.9773, 0.3845, 0.6951], ["O", 0.2785, 0.3981, 0.6924], ["Ti", 0.728, 0.9903, 0.776], ["O", 0.742, 0.3836, 0.9091], ["O", 0.3558, 0.7104, 0.9592], ["O", 0.1982, 0.8528, 0.9596], ["O", 0.5832, 0.6721, 0.9085], ["O", 0.5315, 0.5025, 0.6478], ["O", 0.2608, 0.9814, 0.8467], ["Ti", 0.3836, 0.1552, 0.8336], ["O", 0.9719, 0.5718, 0.805], ["O", 0.8595, 0.4101, 0.8531], ["Al", 0.4828, 0.6658, 0.939], ["Ti", 0.1313, 0.4571, 0.6677], ["Ti", 0.705, 0.5229, 0.6699], ["O", 0.8056, 0.8365, 0.6993], ["O", 0.6758, 0.8543, 0.6478], ["O", 0.8136, 0.9157, 0.749], ["Ti", 0.8649, 0.5006, 0.941], ["O", 0.1872, 0.242, 0.9095], ["O", 0.6841, 0.3501, 0.9601], ["Ti", 0.5287, 0.5246, 0.8863], ["Ti", 0.2262, 0.1512, 0.7715], ["Ti", 0.8017, 0.9759, 0.6713], ["O", 0.1856, 0.6389, 0.6942], ["O", 0.3027, 0.5195, 0.9199], ["O", 0.3658, 0.4837, 0.8676], ["Ti", 0.7476, 0.2245, 0.8327], ["O", 0.6703, 0.5259, 0.8647], ["Al", 0.0145, 0.8601, 0.6725], ["O", 0.1757, 0.4905, 0.8047], ["O", 0.5788, 0.6693, 0.7521], ["O", 0.3735, 0.147, 0.7926], ["O", 0.9514, 0.4218, 0.9648], ["O", 0.0273, 0.0235, 0.9606], ["O", 0.4489, 0.1368, 0.6362], ["O", 0.4818, 0.1121, 0.899], ["O", 0.9635, 0.9717, 0.6518], ["Ti", 0.1933, 0.1872, 0.7011], ["O", 0.3213, 0.2691, 0.8397], ["O", 0.4933, 0.0349, 0.9588], ["O", 0.6669, 0.1097, 0.7963], ["Ti", 0.7244, 0.9877, 0.9359], ["O", 0.571, 0.1521, 0.6845], ["O", 0.2494, 0.8338, 0.9068], ["O", 0.3121, 0.1641, 0.678], ["O", 0.8975, 0.7242, 0.7553], ["Ti", 0.074, 0.7812, 0.9267], ["Ti", 0.5738, 0.2019, 0.7823], ["O", 0.4434, 0.5436, 0.8106], ["Ti", 0.0544, 0.3222, 0.7836], ["Ti", 0.2857, 0.4175, 0.8282], ["Ti", 0.5685, 0.0479, 0.7188], ["Ti", 0.4472, 0.5351, 0.6813], ["O", 0.9223, 0.3, 0.8133], ["O", 0.1422, 0.6588, 0.8534], ["O", 0.7599, 0.2098, 0.718], ["O", 0.3253, 0.6093, 0.6515], ["O", 0.5895, 0.925, 0.7488], ["O", 0.6848, 0.8524, 0.8016], ["Ti", 0.602, 0.2081, 0.9273], ["Ti", 0.9467, 0.2509, 0.7262], ["O", 0.0709, 0.9255, 0.9088], ["O", 0.8629, 0.0028, 0.9129], ["O", 0.0822, 0.9925, 0.7631], ["O", 0.7074, 0.3716, 0.775], ["O", 0.844, 0.6778, 0.6507], ["Ti", 0.3736, 0.0414, 0.6691], ["O", 0.5778, 0.2322, 0.8293], ["O", 0.3866, 0.9211, 0.7022], ["O", 0.7256, 0.6027, 0.7971], ["O", 0.5944, 0.5365, 0.6989], ["O", 0.8086, 0.1599, 0.6536], ["O", 0.5182, 0.8808, 0.9167], ["O", 0.637, 0.8165, 0.959], ["O", 0.6979, 0.3667, 0.6487], ["Ti", 0.7628, 0.2802, 0.6786], ["O", 0.2773, 0.2286, 0.7365], ["O", 0.467, 0.5199, 0.9609], ["O", 0.1759, 0.2602, 0.7949], ["O", 0.0244, 0.5041, 0.6469], ["O", 0.3406, 0.2163, 0.9608], ["Ti", 0.6079, 0.6644, 0.7908], ["O", 0.168, 0.8922, 0.6515], ["Ti", 0.8536, 0.5631, 0.7773], ["Ti", 0.6541, 0.8107, 0.7244], ["Ti", 0.8084, 0.505, 0.8779], ["O", 0.6708, 0.964, 0.6986], ["O", 0.9129, 0.6423, 0.9044], ["Ti", 0.0423, 0.0614, 0.923], ["O", 0.8048, 0.1067, 0.9641], ["O", 0.8855, 0.6553, 0.9603], ["O", 0.9578, 0.5357, 0.7449], ["O", 0.7044, 0.0996, 0.8594], ["O", 0.0971, 0.3834, 0.7468], ["O", 0.1726, 0.3542, 0.9625], ["O", 0.5114, 0.12, 0.7475], ["Al", 0.199, 0.3956, 0.8887], ["Ti", 0.3713, 0.8689, 0.9391], ["O", 0.4754, 0.7047, 0.6985], ["Ti", 0.3353, 0.3469, 0.9393], ["Ti", 0.0471, 0.4961, 0.8311], ["O", 0.0896, 0.9855, 0.7035], ["O", 0.1249, 0.3178, 0.647], ["O", 0.0414, 0.3688, 0.9085], ["O", 0.9987, 0.1549, 0.7034]]}, "definitions": "The barrier for holes is the channel's valence edge less the insulator's, and that for electrons is the insulator's conduction edge less the channel's. By our own rule, the glass's valence edge passes over one filled level for every 20 anions, which in oxides usually puts it 0.2 to 0.7 eV under the highest, and with nitrogen can put it further. Its conduction edge passes over up to as many empty levels that are spread over fewer than ten atoms.", "run_times": ["r²SCAN and HSE06 on the channel's crystal (4 atoms): 11 s on 16 vCPUs (Intel Xeon).", "melt, quench and vibrations of the glass with PET-MAD, 6 runs (106 atoms): 2,330 to 3,290 s each on 4 vCPUs (AMD EPYC).", "r²SCAN relaxation of the glass in the DFT code, 6 runs (106 atoms): 191 to 702 s each on 16 vCPUs (AMD EPYC, Intel Xeon).", "levels of the glass in the DFT code, once with HSE06 and twice with dielectric-dependent PBE0, 6 runs (106 atoms): 245 to 395 s each on 16 vCPUs (AMD EPYC).", "melt and quench of the insulator on the channel with PET-MAD, 10 runs (289 atoms): 728 to 3,036 s each on 16 vCPUs (AMD EPYC, Intel Xeon).", "r²SCAN relaxation of the stack in the DFT code, 10 runs (379 atoms): 353 to 737 s each on 16 vCPUs (AMD EPYC, Intel Xeon)."]}